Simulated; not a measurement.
{"material": "amorphous Sr₀.₆Si₀.₄O₁.₀₂N₀.₂₅ on GaN", "family": "amorphous insulators on GaN and silicon carbide", "design": {"channel": "GaN", "host": "Sr", "guest": "Si", "share": 0.4, "nitrogen": 0.2}, "what": "one cell of amorphous Sr₀.₆Si₀.₄O₁.₀₂N₀.₂₅", "formula": "Sr29N12O49Si19", "method": "Quenched from the melt with the learned potential PET-MAD, which also gave the vibrations, and relaxed with its cell in r²SCAN (our DFT code). The gap with vibrations is from one snapshot, so its difference from the gap at rest is noisy. A gap is at Γ. It passes over one filled level for every 20 anions, and up to as many empty ones that are spread over fewer than ten atoms. The optical permittivity is from r²SCAN in VASP.", "check_against_measurements": {"summary": "Barriers for holes were compared with 18 photoemission values from three groups, mostly of simple oxides on GaN. A change of insulator within one group's values was 0.63 eV off, against 1.03 eV for predicting no change, but among the metal oxides alone it was hardly better than predicting no change. Barriers for electrons failed the same check (1.6 eV off, no better than no change), and oxynitrides, the interface's own dipole and the other properties are unchecked.", "properties": {"barrier for holes": {"bar": "missed, with an error in a change of 0.63 eV, where 0.5 was allowed and predicting no change gives 1.03", "least_change_taken_as_resolved": "0.65 eV"}}, "failed": {"barrier for electrons": "an error in a change of 1.63 eV, against a bar of 0.50 and 1.60 for predicting no change"}}, "known_limit": "Against 12 measured cases on GaN and SiC, ten of this method's conduction edges were within about 0.8 eV, as often high as low. MgO's was about 3 eV too low, and that of an oxide of Al and Ti 1.5 eV too high. So a change in the barrier for electrons between insulators was no better than predicting none.", "caveats": ["By our own rule, a cell is partly crystallised if its cations' strongest Bragg peak is over half a perfect crystal's. Glassy ones have 0.15 to 0.4 of it, and some lie between.", "The hybrid's gaps of these glasses can miss those of real films by about 2 eV either way. Silica's is 9.9 eV against a measured 8.9 (Afanas'ev and Stesmans, 2000), and MgO's barriers on GaN are 2.3 eV for holes and 0.1 for electrons, against a measured 1.2 and 2.8 (Supardan and colleagues, 2019)."], "quench_ps": 13.8, "partly_crystallised": false, "density_g_cm3": 3.72, "optical_permittivity_zz": 2.962, "gap_ev": {"r2scan": 2.738, "hse06": 3.569, "dielectric_dependent_pbe0": 4.994, "dielectric_dependent_pbe0_with_vibrations": 4.989}, "cations": {"Si": {"anions_around": 3.895, "median_bond_angstrom": 1.651}, "Sr": {"anions_around": 6.448, "median_bond_angstrom": 2.611}}, "largest_force_left_ev_angstrom": 0.023, "structure_from_learned_potential": {"lattice_angstrom": [[12.209, 0.0, 0.0], [0.0, 12.209, 0.0], [0.0, 0.0, 12.209]], "sites_fractional": [["Si", 0.707, 0.6805, 0.6862], ["Sr", 0.1044, 0.2628, 0.4664], ["Si", 0.3729, 0.1537, 0.0531], ["O", 0.963, 0.6012, 0.1767], ["O", 0.1835, 0.424, 0.3732], ["O", 0.4407, 0.634, 0.0564], ["Sr", 0.7362, 0.9289, 0.6151], ["O", 0.6431, 0.5849, 0.7674], ["O", 0.0186, 0.5191, 0.9749], ["Si", 0.9138, 0.0176, 0.4374], ["O", 0.527, 0.7218, 0.3816], ["O", 0.4698, 0.8146, 0.934], ["Sr", 0.0928, 0.6975, 0.8993], ["O", 0.4325, 0.9662, 0.7012], ["Si", 0.0564, 0.7015, 0.2027], ["Sr", 0.8393, 0.5332, 0.8634], ["O", 0.0134, 0.3887, 0.1501], ["Sr", 0.9055, 0.4531, 0.5914], ["Sr", 0.7713, 0.194, 0.7628], ["Si", 0.0099, 0.2796, 0.719], ["Sr", 0.6824, 0.3339, 0.0339], ["O", 0.8272, 0.6202, 0.6728], ["O", 0.8665, 0.1672, 0.0509], ["O", 0.3847, 0.4245, 0.2985], ["O", 0.0901, 0.0769, 0.1218], ["O", 0.8704, 0.9912, 0.3112], ["O", 0.3446, 0.9476, 0.3382], ["Si", 0.7522, 0.0965, 0.0541], ["O", 0.7186, 0.5996, 0.3852], ["Sr", 0.4061, 0.634, 0.2606], ["O", 0.3276, 0.7095, 0.7018], ["O", 0.7714, 0.9672, 0.0683], ["N", 0.8941, 0.2996, 0.4131], ["O", 0.9334, 0.2156, 0.6261], ["Sr", 0.1976, 0.8969, 0.0782], ["Sr", 0.8837, 0.7203, 0.4889], ["Sr", 0.4939, 0.2384, 0.7959], ["O", 0.6782, 0.1362, 0.9516], ["O", 0.6178, 0.0711, 0.7162], ["O", 0.2758, 0.7474, 0.9714], ["O", 0.9276, 0.3541, 0.7956], ["Sr", 0.1452, 0.912, 0.403], ["O", 0.0514, 0.1831, 0.8011], ["Si", 0.2005, 0.1441, 0.1515], ["Sr", 0.9682, 0.9765, 0.9829], ["N", 0.6794, 0.3726, 0.8429], ["O", 0.1836, 0.2088, 0.266], ["O", 0.2414, 0.1281, 0.5537], ["N", 0.3351, 0.3229, 0.5016], ["Sr", 0.8381, 0.8289, 0.2128], ["Si", 0.9584, 0.4956, 0.0906], ["O", 0.308, 0.2603, 0.7217], ["Sr", 0.3529, 0.1467, 0.3762], ["Sr", 0.3087, 0.8787, 0.8176], ["Si", 0.5135, 0.0459, 0.6306], ["N", 0.2517, 0.2282, 0.0473], ["O", 0.0318, 0.0778, 0.417], ["Sr", 0.1413, 0.6093, 0.4295], ["Sr", 0.5569, 0.3237, 0.4898], ["O", 0.549, 0.1954, 0.3247], ["Si", 0.3135, 0.4278, 0.4121], ["N", 0.7111, 0.7906, 0.7745], ["O", 0.8296, 0.4648, 0.068], ["Sr", 0.4347, 0.8045, 0.5373], ["Sr", 0.2175, 0.4059, 0.1829], ["N", 0.8093, 0.0894, 0.497], ["N", 0.3212, 0.0614, 0.1514], ["O", 0.9016, 0.7472, 0.8968], ["Sr", 0.0114, 0.2881, 0.9724], ["Si", 0.6004, 0.4556, 0.7728], ["O", 0.5585, 0.9727, 0.5279], ["O", 0.7371, 0.2903, 0.5787], ["Si", 0.3985, 0.758, 0.0342], ["O", 0.0347, 0.7897, 0.1029], ["O", 0.1479, 0.9667, 0.8999], ["O", 0.1376, 0.8121, 0.7269], ["Si", 0.2031, 0.7262, 0.6479], ["Si", 0.8364, 0.2256, 0.5125], ["Sr", 0.2311, 0.1374, 0.85], ["Si", 0.8309, 0.8308, 0.8247], ["Si", 0.6509, 0.7071, 0.4264], ["Si", 0.5561, 0.1474, 0.2039], ["O", 0.9436, 0.912, 0.5172], ["O", 0.7268, 0.8137, 0.3809], ["N", 0.4636, 0.1689, 0.5922], ["Sr", 0.2791, 0.4613, 0.6599], ["Si", 0.3953, 0.9522, 0.215], ["O", 0.4136, 0.1063, 0.9369], ["N", 0.3861, 0.8348, 0.1488], ["Sr", 0.8553, 0.4752, 0.3172], ["N", 0.652, 0.7218, 0.5682], ["N", 0.472, 0.4432, 0.7428], ["O", 0.6852, 0.1495, 0.1652], ["O", 0.0913, 0.3564, 0.6509], ["Si", 0.3322, 0.218, 0.5971], ["Sr", 0.9539, 0.1787, 0.2499], ["O", 0.0154, 0.7642, 0.3144], ["O", 0.3312, 0.5461, 0.4712], ["O", 0.2197, 0.7819, 0.5259], ["Sr", 0.0373, 0.986, 0.6933], ["O", 0.1396, 0.6106, 0.6436], ["O", 0.4839, 0.2129, 0.1113], ["Sr", 0.666, 0.0057, 0.3674], ["Sr", 0.5934, 0.9562, 0.8827], ["Sr", 0.4523, 0.6344, 0.8414], ["O", 0.9607, 0.5556, 0.4479], ["O", 0.1766, 0.65, 0.2195], ["O", 0.5205, 0.0159, 0.2119], ["N", 0.8684, 0.9581, 0.8006]]}, "structure_after_r2scan": {"lattice_angstrom": [[12.382, -0.253, -0.316], [-0.253, 11.821, 0.464], [-0.316, 0.464, 12.311]], "sites_fractional": [["Si", 0.7089, 0.6798, 0.6684], ["Sr", 0.0984, 0.2607, 0.4676], ["Si", 0.3718, 0.1794, 0.0534], ["O", 0.9607, 0.6044, 0.1761], ["O", 0.1807, 0.4325, 0.3853], ["O", 0.4279, 0.6441, 0.079], ["Sr", 0.7488, 0.9478, 0.6157], ["O", 0.6077, 0.5835, 0.701], ["O", 0.0171, 0.518, 0.9859], ["Si", 0.9135, 0.0076, 0.4305], ["O", 0.5418, 0.716, 0.3842], ["O", 0.472, 0.8256, 0.9479], ["Sr", 0.0941, 0.711, 0.9138], ["O", 0.4565, 0.9466, 0.7011], ["Si", 0.0653, 0.7021, 0.2002], ["Sr", 0.8527, 0.5281, 0.8549], ["O", 0.9993, 0.3837, 0.1605], ["Sr", 0.852, 0.4522, 0.5837], ["Sr", 0.7751, 0.2008, 0.7673], ["Si", 0.0049, 0.272, 0.723], ["Sr", 0.668, 0.3437, 0.0153], ["O", 0.825, 0.6193, 0.6775], ["O", 0.8531, 0.1839, 0.0294], ["O", 0.3768, 0.4266, 0.3136], ["O", 0.0937, 0.1114, 0.097], ["O", 0.8516, 0.9223, 0.3458], ["O", 0.3525, 0.9579, 0.3448], ["Si", 0.7453, 0.1005, 0.045], ["O", 0.6698, 0.5247, 0.4478], ["Sr", 0.3952, 0.645, 0.2741], ["O", 0.3347, 0.7079, 0.7225], ["O", 0.7773, 0.9702, 0.0677], ["N", 0.8879, 0.3139, 0.4077], ["O", 0.9388, 0.2128, 0.6192], ["Sr", 0.1994, 0.9206, 0.0727], ["Sr", 0.8961, 0.7428, 0.4816], ["Sr", 0.4993, 0.2124, 0.7978], ["O", 0.662, 0.1292, 0.9418], ["O", 0.6284, 0.0724, 0.704], ["O", 0.275, 0.7683, 0.9785], ["O", 0.9319, 0.367, 0.7701], ["Sr", 0.171, 0.9495, 0.43], ["O", 0.0089, 0.1723, 0.8245], ["Si", 0.2042, 0.1701, 0.1494], ["Sr", 0.9649, 0.0073, 0.9688], ["N", 0.6897, 0.3853, 0.8189], ["O", 0.1891, 0.2199, 0.2652], ["O", 0.2399, 0.1112, 0.5334], ["N", 0.3316, 0.3242, 0.5162], ["Sr", 0.8525, 0.8118, 0.1956], ["Si", 0.9491, 0.4966, 0.0962], ["O", 0.3226, 0.2054, 0.7164], ["Sr", 0.3692, 0.1786, 0.3599], ["Sr", 0.3131, 0.9011, 0.8166], ["Si", 0.5239, 0.0365, 0.6191], ["N", 0.2614, 0.2652, 0.0512], ["O", 0.016, 0.0786, 0.3771], ["Sr", 0.134, 0.6127, 0.4444], ["Sr", 0.5729, 0.3341, 0.4716], ["O", 0.5651, 0.2253, 0.3074], ["Si", 0.3106, 0.4341, 0.4246], ["N", 0.7072, 0.7741, 0.7685], ["O", 0.8211, 0.4713, 0.0649], ["Sr", 0.443, 0.7795, 0.5522], ["Sr", 0.2061, 0.429, 0.1923], ["N", 0.8129, 0.0859, 0.4683], ["N", 0.3213, 0.083, 0.157], ["O", 0.8984, 0.7301, 0.897], ["Sr", 0.0138, 0.2992, 0.9807], ["Si", 0.5866, 0.4617, 0.773], ["O", 0.5664, 0.9604, 0.5259], ["O", 0.7395, 0.27, 0.5702], ["Si", 0.3948, 0.7747, 0.0467], ["O", 0.0443, 0.7953, 0.0958], ["O", 0.1449, 0.9787, 0.8883], ["O", 0.1462, 0.8045, 0.7322], ["Si", 0.2127, 0.7213, 0.6609], ["Si", 0.8354, 0.221, 0.5005], ["Sr", 0.2098, 0.177, 0.8577], ["Si", 0.8277, 0.8168, 0.8222], ["Si", 0.6578, 0.6625, 0.4269], ["Si", 0.5685, 0.1593, 0.2014], ["O", 0.966, 0.9272, 0.5346], ["O", 0.7457, 0.7039, 0.3321], ["N", 0.4646, 0.1558, 0.5685], ["Sr", 0.2886, 0.447, 0.6715], ["Si", 0.3935, 0.9678, 0.2221], ["O", 0.3881, 0.1238, 0.9408], ["N", 0.3842, 0.8506, 0.1565], ["Sr", 0.8353, 0.4998, 0.3208], ["N", 0.691, 0.7399, 0.54], ["N", 0.4608, 0.4343, 0.8054], ["O", 0.6914, 0.1541, 0.1547], ["O", 0.1238, 0.3128, 0.6902], ["Si", 0.3366, 0.1949, 0.5875], ["Sr", 0.9155, 0.2045, 0.2483], ["O", 0.0354, 0.7619, 0.3084], ["O", 0.3361, 0.5568, 0.4761], ["O", 0.2315, 0.7839, 0.5387], ["Sr", 0.0424, 0.9842, 0.708], ["O", 0.155, 0.5976, 0.6524], ["O", 0.496, 0.2247, 0.0995], ["Sr", 0.6484, 0.9182, 0.3651], ["Sr", 0.6111, 0.9348, 0.8663], ["Sr", 0.4385, 0.6287, 0.8772], ["O", 0.9477, 0.5647, 0.4577], ["O", 0.1773, 0.6382, 0.2136], ["O", 0.5225, 0.0269, 0.2228], ["N", 0.8622, 0.9518, 0.7998]]}, "run_times": ["r²SCAN and HSE06 on the channel's crystal in our DFT code (4 atoms): 11 s on 16 vCPUs (Intel Xeon).", "melt, quench and vibrations of the glass with PET-MAD, 6 runs (109 atoms): 2,587 to 2,991 s each on 4 vCPUs (AMD EPYC).", "r²SCAN relaxation of the glass in our DFT code, 6 runs (109 atoms): 108 to 742 s each on 16 vCPUs (AMD EPYC, Intel Xeon).", "levels of the glass in our DFT code, once with HSE06 and twice with dielectric-dependent PBE0, 6 runs (109 atoms): 178 to 311 s each on 16 vCPUs (AMD EPYC).", "melt and quench of the insulator on the channel with PET-MAD, 10 runs (290 atoms): 871 to 2,170 s each on 16 vCPUs (AMD EPYC, Intel Xeon).", "r²SCAN relaxation of the stack in our DFT code, 10 runs (380 atoms): 400 to 1,351 s each on 16 vCPUs (AMD EPYC, Intel Xeon)."]}